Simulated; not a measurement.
{"formula": "CdZnTe2", "space_group": "P3m1", "property": "point defect", "of": {"defect": "In on Cd's site"}, "method": {"name": "HSE06 supercell at one k-point, with the atoms held where r²SCAN+rVV10 left them after a search in PBEsol, and corrected for its size", "program": "VASP 6.6.1, with our DFT code for the band gap and the permittivities, and pydefect 0.10.1 for the correction"}, "notes": ["Charges from +1 to −1 were calculated, in a supercell of 48 atoms whose images lie 11.5 Å apart. There, at one mean-value k-point, away from Γ, VASP relaxed twelve defect structures with PBEsol, and then, with r²SCAN+rVV10, the best at each charge that the defect held. A relaxation stops, often at its first step in the second functional, once it is predicted to gain under 4 meV more in the first or 8 meV in the second, and that gain is counted. One that runs out of steps may have up to 50 meV left. The size correction (after Kumagai and Oba) uses a static permittivity of 10.1 to 10.5 by axis.", "Only the nearest neighbours are listed, so longer bonds may be left out.", "A shallow level's depth isn't the hybrid's own, since the model takes its mass and permittivity from the study in r²SCAN.", "The remaining notes are on the crystal's structure and ground state.", "The gap in r²SCAN+rVV10 is typically 20 to 30% too narrow, by our tests.", "With spin–orbit coupling a gap in r²SCAN+rVV10 is usually too narrow, so it needn't be nearer the real one than the gap without."], "structure": {"cell": {"a": 4.434, "c": 7.355}, "sites": [["Cd", "1a", 0, 0, 0], ["Zn", "1b", "1/3", "2/3", 0.4924], ["Te", "1a", 0, 0, 0.3819], ["Te", "1b", "1/3", "2/3", 0.8508]], "relaxed_in": "r²SCAN+rVV10", "starting_structure": "a calculated one from the Alexandria database"}, "values": {"host_band_gap_eV": 1.69, "stable_charges": [1, 0], "transition_levels": [{"charges": "+1/0", "above_valence_band_eV": 1.67, "below_conduction_band_eV": 0.02, "kind": "shallow donor"}]}, "ground_state": {"method": "r²SCAN+rVV10", "program": "our DFT code", "energy_above_hull_meV_per_atom": 25, "magnetic_order": "none"}, "notes_on_the_results": {"notes": ["VASP then ran HSE06 on four of the defect's structures and on the perfect cell, with the atoms held. Those are the states that were stable in r²SCAN or might become so, and the hybrid hasn't tested any other charge. The valence-band top is the perfect cell's highest level, moved by r²SCAN's step from its k-point to the true top, and the gap of 1.7 eV is HSE06's by our DFT code. These values leave out spin–orbit coupling, which narrows the ground state's gap by 0.27 eV.", "As the Fermi level rises through the gap, the defect's charge goes from +1 to 0. (+1/0) is shallow: no deeper state of its electron was found, and a hydrogen-like model with a calculated band mass of 0.12 free-electron masses binds it by roughly 0.016 eV. No negative state was found to be stable in the gap (though the crossing (+1/−1) lies only 0.01 eV inside the conduction band).", "Counting from the valence-band top, the study from r²SCAN+rVV10's energies, in the same gap, has (+1/−1) at 1.55 eV.", "At a charge of +1, it has 4 Te at 2.76 to 2.82 Å, where Cd had 4 Te at 2.79 Å.", "The remaining notes are on the crystal's structure and ground state.", "Another structure of this formula, one from the Materials Project in space group I-42d, lies 22 meV per atom below the crystal."], "on_the_method": {"known_error": "Twenty donors' levels were 0.13 eV from measured ones on average, but the eight deeper than 0.1 eV were 0.3 off and the worst 1.2."}}, "run_times": {"this_property": ["Our DFT code, r²SCAN single point, 2 runs (4 atoms): 3 s (75 k-points) and 6 s (375 k-points) on 4 vCPUs (AMD EPYC).", "Our DFT code, r²SCAN single point with band energies, 2 runs (4 atoms, 75 k-points): 4 s (bands at 7 k-points) and 7 s (bands at 68 k-points) on 4 vCPUs (AMD EPYC).", "Our DFT code, HSE06 single point (4 atoms, 144 k-points): 20 s on 16 vCPUs (AMD EPYC).", "Our DFT code, r²SCAN single point with band energies (4 atoms, 196 k-points, bands at 4 k-points): 6 s on 4 vCPUs (AMD EPYC).", "Our DFT code, r²SCAN DFPT Γ-point phonons, permittivity and Born charges with their ground state (4 atoms, 240 k-points, 756-point k-mesh for the density and further k-points of its own for the field's response): 38 s on 16 vCPUs (AMD EPYC).", "pydefect, finite-size charge corrections, 17 runs: 2 to 3 s each on 4 vCPUs (AMD EPYC), summing to 39 s.", "Its runs, timed or not, include those on the perfect crystal, and the semilocal search for the defect's structures."]}}